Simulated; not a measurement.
{"property": "core-level binding energies and their shifts (XPS)", "surface": "fluorinated monoclinic HfO₂(001), with 7.6 bridging F per nm²", "species": "O3 (ozone), adsorbed whole. 1 of its O is bonded to 1 Hf of the surface.", "structure_from": "r²SCAN+rVV10 in our DFT code relaxed it, after a search with a learned potential. It's the lowest structure found in which the adsorbate stays whole, and its reactions, which may lead lower, weren't searched for. In that functional it lies at -0.79 eV from the clean slab and the free adsorbate.", "series": ["Core levels after adsorption of oxidants on fluorinated monoclinic HfO₂(001), with 7.6 bridging F per nm², changing the oxidant", "Core levels after adsorption of O3 on monoclinic HfO₂(001), changing how the surface is ended"], "slab": "The slab was cut from the bulk crystal, with 4 trilayers, of which the lowest is held. Water was split on it, at places that were sought with the learned potential PET-MAD and ranked in r²SCAN+rVV10, and each OH was then replaced by F. Its back has the same ending, which is held too. Here its cell has 16 F, 59 O and 32 Hf in all, on 1.06 nm², which makes 0.95 of the added species per nm². A form in which half of the F have changed places with O is lower by about 0.01 eV for each F. The clean face is metastable, as a rearranged form of a slab of 104 atoms lies about 0.2 eV lower in r²SCAN+rVV10.", "definition": "A binding energy is the energy that takes one electron out of that atom's core shell, with the other electrons relaxed and the nuclei held, as in the main line of an X-ray photoelectron spectrum (XPS). It counts from the clean face's vacuum level, with the substrate's own lines held where they are on the clean face, as spectra are aligned in practice. A measured spectrum counts from the sample's Fermi level, and so lies several eV lower, so it's the distances between the lines here, the substrate's included, that compare with one. A shift is this line less the other, so that a positive one is a higher binding energy. Its initial-state part is the change in the depth of the shell's Kohn–Sham level without a hole, and its final-state part is the rest, which is negative where the hole is better screened. Satellites, multiplets and vibrations are left out.", "method": "Plane-wave PAW DFT in VASP 6.6.1, in r²SCAN, HSE06 and PBEsol, all on that one structure, with a cutoff of 450 eV, real-space projectors, Gaussian smearing of 0.05 eV, the Γ point, and the Coulomb kernel cut off across the vacuum. The PAW files are F, O and Hf_sv_GW. Each energy is the difference of two self-consistent total energies, with and without the hole (ΔSCF). The hole is spherical and has no spin, and the rest of the core is frozen. The runs have no spin. The electron leaves the slab. Our own classical correction turns the thin slab, with a hole in every cell, into a thick solid with one hole. It treats the hole as a charge in a layered dielectric (after Komsa and Pasquarello, Phys. Rev. Lett. 110, 095505, 2013), whose permittivity is the slab's own answer to a field in r²SCAN. With a hole the bands' fillings are held, with few or no empty bands, so VASP's warnings of too few bands and of their order are expected. The energy is minimised until a step gains under 3 meV, or for at most 16 steps (twice, if those still gain over 30), in PBEsol from the ground state's orbitals, and then in each other functional from the last one's. That aims at the state which grows out of the ground state, though where the hole pulls an empty level down, electrons can drift into it. Charges are Bader's, from critic2, and count the hole's own. They're only a rough guide to a shift, since a hole makes its atom's basin swell, and the border between two atoms of one element moves easily. So a species' gain of Bader electrons overstates what the hole draws from the slab, most of all where its atom is bonded to the surface. A bond here is a distance within about 0.4 Å of the sum of two covalent radii.", "scale": "The calculation gives only differences, so each functional is made to match one measured line of each element, which no shift depends on: O 1s at 539.9 eV in H2O gas (as given by Ozaki et al., 2016); Hf 4f7/2 at 14.2 eV from the Fermi level in hafnium (as given by the X-Ray Data Booklet), with HSE06 made to match r²SCAN on HfCl4 gas instead. ", "known_errors": "Our lab check was on OH, water and small molecules on oxides, half of them on TiO₂. r²SCAN missed 14 measured shifts between two lines of one element in one sample by 0.30 eV on average, or 11% of their mean size (HSE06 by 0.31 eV and PBEsol by 0.29 eV), and by 1.1 at most, and had the right sign in 14 of the 14 of 0.2 eV or more. It missed 4 distances between lines of unlike elements by 0.34 eV on average, or 0.16% (HSE06 by 0.26 eV and PBEsol by 0.53 eV), and by 0.5 at most. That met our own marks. It had no case like this one, with such a species on this sort of substrate, so these values' errors may be larger. A transition metal's own line in a compound is less sure: r²SCAN missed 6 measured shifts of Ti, Cr, Fe and Co between gases by 0.45 eV on average, or 18% (HSE06 by 0.30 eV). The scale of Hf is set in a metallic crystal, and carries over to other materials less well. On such scales r²SCAN's binding energies of gases were off from measurements by -0.1 to +0.1 eV for Sn, -1.2 to -0.3 eV for Ti, -1.1 to -0.3 eV for Cr, +0.3 to +0.4 eV for Fe and +0.2 to +0.9 eV for Co (at most 0.3%), and no other element was tested. A distance between such a line and another element's has that error too, and shifts between like compounds should be surer. On the molecules by which we chose the PAW files, r²SCAN's shifts differed on average from those of all-electron PySCF, whose whole core relaxes, by 0.03 eV for O (2%; 8 molecules; 0.05 eV in the final-state part alone) and 0.04 eV for Hf (2%; 3 molecules; 0.25 eV in the final-state part alone). In tests on a few insulators and semiconductors, a line moved by 0.03 eV on average and 0.16 at most with the holes twice as far apart, at the same coverage (21 holes, in PBEsol); by 0.03 eV on average and 0.10 at most with a thicker slab (9 holes, in PBEsol); by 0.01 eV on average and 0.08 at most with a finer k-mesh (15 holes, in PBEsol); by 0.03 eV on average and 0.13 at most with a cutoff of 600 eV and exact projectors (9 holes, in r²SCAN). Between our thin slabs of one compound, the distance of the substrate's own lines from each other varies by up to about 0.4 eV (0.7 in SrTiO₃). No shift of a surface species from a free molecule was checked against measurements, and such a one also has the error of the face's vacuum level. The lines are for this coverage, and include the field of the species in the other cells. In three PBEsol tests outside metals, a quarter of the coverage moved a line by 0.14 to 0.37 eV, or 14 to 27% of the species' change to the vacuum level. A line also depends on its structure: bonds 0.02 Å shorter moved one molecule's Hf 4f by 0.22 eV.", "substrate": {"about": "Its own lines are of a hole on one atom near the clean slab's middle, which is only 5 Å under its outermost atoms, moved by their initial-state shifts to the mean of that element's atoms there.", "binding_energy_eV": {"Hf 4f7/2": {"r²SCAN": 22.56, "HSE06": 22.59, "PBEsol": 22.15}, "O 1s": {"r²SCAN": 536.44, "HSE06": 536.48, "PBEsol": 536.52}}, "standard_deviation_of_those_atoms'_levels_in_r²SCAN_eV": {"Hf": 0.04, "O": 0.17}, "electronic_permittivity_in_the_slab's_middle_in_r²SCAN": 4.3, "change_of_the_vacuum_level_from_the_clean_face's_in_r²SCAN_eV": -0.37}, "lines": [{"line": "O 1s", "atom": "O1", "which_is": "O in O3, bonded to O, and to Hf of the surface", "atoms_like_it_with_itself": 1, "bond_lengths_ang": {"O": [1.28], "surface Hf": [2.4]}, "height_over_the_clean_face's_outermost_heavy_atom_ang": 1.2, "binding_energy_eV": {"r²SCAN": null, "HSE06": null, "PBEsol": null}}, {"line": "O 1s", "atom": "O2", "which_is": "O in O3, bonded to O", "atoms_like_it_with_itself": 1, "bond_lengths_ang": {"O": [1.25]}, "height_over_the_clean_face's_outermost_heavy_atom_ang": 1.1, "binding_energy_eV": {"r²SCAN": null, "HSE06": null, "PBEsol": null}}, {"line": "O 1s", "atom": "O3", "which_is": "O in O3, bonded to 2 O", "atoms_like_it_with_itself": 1, "bond_lengths_ang": {"O": [1.25, 1.28]}, "height_over_the_clean_face's_outermost_heavy_atom_ang": 1.8, "binding_energy_eV": {"r²SCAN": null, "HSE06": null, "PBEsol": null}}, {"line": "Hf 4f7/2", "atom": "Hf4", "which_is": "surface Hf bonded to 4 O and 2 F, and to O of the species", "atoms_like_it_with_itself": 1, "bond_lengths_ang": {"O": [1.94, 2.03, 2.12, 2.2], "F": [2.09, 2.14], "species O": [2.4]}, "height_over_the_clean_face's_outermost_heavy_atom_ang": -1.1, "binding_energy_eV": {"r²SCAN": 22.73, "HSE06": 22.79, "PBEsol": 22.31}, "shifts": [{"from": "the substrate's own line", "eV": {"r²SCAN": 0.16, "HSE06": 0.2, "PBEsol": 0.16}, "initial-state_part_in_r²SCAN_eV": -0.11, "final-state_part_in_r²SCAN_eV": 0.27}], "in_r²SCAN": {"bader_charge_without_and_with_the_hole_e": [2.66, 2.83], "correction_for_the_hole's_images_already_included_eV": 2.85}}], "agreement_of_the_functionals": {"shifts_whose_sign_they_agree_on": 1, "shifts_whose_sign_they_disagree_on": 0, "their_mean_span": "0.04 eV, or 27% of the shifts' mean size"}, "clean_face's_top_atoms'_binding_energies_in_r²SCAN_eV": ["Hf bonded to 4 O and 2 F, 1.1 Å deep: 22.73", "O bonded to 2 Hf, 0.2 Å deep: 535.68", "Hf bonded to 5 O and 2 F, 1.4 Å deep: 22.87", "O bonded to 3 Hf, 1.7 Å deep: 536.38", "O bonded to 4 Hf, 2.5 Å deep: 536.84"], "structure": {"about": "In Å, with z along the outward normal. The atoms with lines are numbered, and the rest of the species and the slab's nearest atoms follow.", "cell_ang": [[10.179, 0.0, 0.0], [0.0, 10.368, 0.0], [0.0, 0.0, 23.0]], "atoms": ["O1 0.00 0.00 0.00", "O2 0.96 1.95 -0.04", "O3 0.52 0.99 0.62", "Hf4 -0.79 -0.25 -2.25", "O -2.10 0.89 -1.38", "O 0.54 1.13 -2.92", "F -1.79 -1.73 -1.16", "O -1.34 -1.76 -3.63", "F 0.88 -1.54 -1.88", "O -1.81 0.77 -3.92", "F 0.89 3.77 -1.88", "O 3.07 0.89 -1.38", "Hf 2.22 2.24 -2.54", "F 3.32 3.45 -1.17", "Hf -2.86 2.26 -2.57", "F -1.73 3.44 -1.19", "Hf -0.23 1.87 -4.84", "Hf -2.84 -2.93 -2.56", "Hf -2.46 -0.76 -5.27"]}, "run_times": ["the ground state of a slab in VASP, in PBEsol and then r²SCAN and then HSE06, with its answer to a field (107 atoms): 2,025 s on 16 vCPUs (AMD EPYC).", "a core hole of a slab in VASP, in PBEsol and then r²SCAN and then HSE06, 4 runs (107 atoms): 1,602 to 2,337 s each on 16 vCPUs (AMD EPYC, Intel Xeon).", "a core hole of a slab in VASP, in r²SCAN and then HSE06 (107 atoms): 1,964 s on 16 vCPUs (AMD EPYC)."]}